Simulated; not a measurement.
{"formula": "ErPt2Si2", "space_group": "P4/nmm", "property": "plasma frequency and Fermi velocity", "method": {"name": "r²SCAN", "program": "Our DFT code and BoltzTraP2 26.3.1", "known_error": "In our tests on 28 metals, its plasma frequencies missed the measured ones by 13% in the median and were mostly too high, most of all in the magnets Fe and FeSn, at 1.7 and 2.6 times the measured."}, "notes": ["BoltzTraP2 interpolated the bands from 765 irreducible k-points. The sums over the Fermi surface are at 300 K, without spin–orbit coupling. The plasma frequency is Drude's, unscreened. All electrons are taken to have one mean free path λ, which isn't calculated. Correlations that make electrons heavier are left out.", "The remaining notes are on the crystal's structure and ground state.", "Er is calculated as trivalent, with its 4f electrons held in the core, so their moment and levels are left out. Its PAW file is pslibrary's, regenerated with an added f projector that was set by agreement with VASP.", "The ground state's values with spin–orbit coupling are our DFT code's without it, plus the changes that VASP finds in r²SCAN, since our DFT code can't add it with our PAW files that hold 4f electrons in the core."], "structure": {"origin_choice": 2, "cell": {"a": 4.136, "c": 9.886}, "sites": [["Er", "2c", 0.25, 0.25, 0.2516], ["Pt", "2a", 0.75, 0.25, 0], ["Pt", "2c", 0.25, 0.25, 0.6258], ["Si", "2b", 0.75, 0.25, 0.5], ["Si", "2c", 0.25, 0.25, 0.865]], "relaxed_in": "r²SCAN", "starting_structure": "a calculated one from the Materials Project"}, "values": {"plasma_frequency_eV": 5.03, "rms_fermi_velocity_1e5_m_per_s": 6.11, "resistivity_times_mean_free_path_1e-16_ohm_m2": 12.4, "lowest_plasma_frequency_eV": 4.1, "highest_plasma_frequency_eV": 5.43, "resistivity_times_mean_free_path_along_best_axis_1e-16_ohm_m2": 10.5, "resistivity_times_mean_free_path_along_worst_axis_1e-16_ohm_m2": 19.2}, "ground_state": {"method": "r²SCAN", "program": "our DFT code", "energy_above_hull_meV_per_atom": 0, "magnetic_order_without_4f_moments": "none"}, "notes_on_the_results": {"notes": ["The plasma frequency is 5.43 eV in the ab plane and 4.10 along c, with a root mean square of 5.03. On their own k-mesh, these sums have 0.44 states per eV and atom at the Fermi level.", "The resistivity times λ is 10.5 × 10⁻¹⁶ Ω m² in the ab plane and 19.2 along c, with a harmonic mean of 12.4."]}, "run_times": {"this_property": ["Our DFT code, r²SCAN single point with band energies (10 atoms, 256 k-points, bands at 56 k-points): 13 s on 4 vCPUs (AMD EPYC).", "Our DFT code, r²SCAN single point with band energies, 6 runs (10 atoms, 256 k-points): from 7 s (bands at 126 k-points) to 21 s (bands at 765 k-points) on 16 vCPUs (AMD EPYC), summing to 76 s.", "BoltzTraP2, band interpolation and Boltzmann transport, 4 runs (10 atoms, 6 bands): from 6 s (126 irreducible k-points) to 9 s (765 irreducible k-points) on 4 vCPUs (AMD EPYC), summing to 29 s.", "Together these used 23 vCPU-minutes."]}}